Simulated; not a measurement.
{"formula": "NaAg2F4", "space_group": "I4_1/amd", "property": "Bader charges", "method": {"name": "r²SCAN, with Bader's analysis of the density", "program": "our DFT code", "known_error": "In our tests on over 100 crystals, our DFT code's and VASP's mean charges of an element differed by 0.01 e in the median, and by about 0.3 e at most, in perchlorates, where our DFT code's match a calculation with all the electrons."}, "notes": ["A Bader charge is not an oxidation state: in a salt it's usually smaller, and in an alloy it also counts how the atoms share the space.", "Our own script averages the atoms' charges, and gives any maximum of the density on a bond between two like atoms of a non-metal or metalloid to those atoms.", "Electrons between the atoms, as in an electride, count as an atom's unless the density has a maximum there.", "The remaining notes are on the crystal's structure and ground state.", "Without a U, r²SCAN can turn an insulating oxide or halide with moments into a metal.", "r²SCAN can give a metal moments that are too large, or that the real one lacks, and can choose the wrong order."], "caution": "The crystal's structure or ground state is in some doubt; see the notes after the results.", "values": {"mean_charges_e": {"Na": 0.91, "Ag": 0.99, "F": -0.72}, "mean_basin_volumes_Å3": {"Na": 8.8, "Ag": 16.6, "F": 14.9}}, "structure": {"origin_choice": 2, "cell": {"a": 6.95, "c": 8.411}, "sites": [["Na", "4a", 0, 0.75, 0.125], ["Ag", "8d", 0, 0, 0.5], ["F", "16h", 0, 0.0595, 0.1964]], "relaxed_in": "r²SCAN", "starting_structure": "a calculated one from the Alexandria database"}, "ground_state": {"method": "r²SCAN", "program": "our DFT code", "energy_above_hull_meV_per_atom": 54, "magnetic_order": "ferromagnetic", "kind_of_order_is_decided_in_this_method": false}, "notes_on_the_results": {"notes": ["The remaining notes are on the crystal's structure and ground state.", "Another structure of this formula, one built by analogy in space group P2_1/m, lies 38 meV per atom below the crystal.", "The magnetic order is undecided, since the lowest states are too close to rank with confidence."]}, "run_times": {"this_property": ["Our DFT code, r²SCAN single point with Bader charges (14 atoms, 432 k-points, spin-polarised): 25 s on 16 vCPUs (Intel Xeon)."]}}